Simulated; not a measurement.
{"formula": "MgPt3O6", "space_group": "Cmmm", "property": "lattice thermal conductivity", "of": {"temperature_K": 300}, "method": {"name": "the phonons' Boltzmann equation with three-phonon, four-phonon and isotope scattering, and wave-like tunnelling between branches, on forces from r²SCAN", "program": "The DFT code, phono3py 4.13 and FourPhonon 1.3, with our own scripts for the force constants", "known_error": "In our test of r²SCAN near 300 K on 44 crystals that are bonded in three dimensions, it lay typically 13% above single crystals' measured values and 50% above polycrystals', and one in ten was off by a factor of 2."}, "notes": ["The crystal is taken as perfectly ordered, and any mixing of its elements on one kind of site, as in a solid solution, would usually lower the conductivity, and greatly if their masses differ widely.", "The conductivity is a mean over directions, for the perfect lattice as it is at 0 K, whether or not that survives to this temperature.", "The force constants were fitted to the forces in 128 randomly displaced supercells, with Born charges found by perturbation theory with r²SCAN.", "The strongest bonds set the cubic forces' share, which says little of a loosely held atom.", "The carriers' medians are weighted by the heat that each mode carries, and that of the free path needn't be the product of the other two. These medians follow whichever modes still carry the heat, so more scattering can raise them.", "Branches are counted from the lowest at each wavevector.", "The phonons' mesh has 910 wavevectors, and a listed mode's share of the heat is that of all its equivalent wavevectors together. The modes nearest Γ also stand for the longer waves that the mesh misses, so their shares, and those of the lowest frequencies, depend on the mesh.", "Tunnelling between branches is in the conductivity, and is left out of the shares of the heat and of the medians.", "The grains' walls are taken to scatter every phonon. The values by axis within one grain have the bulk crystal's tunnelling.", "An element's sites are numbered in the order in which the structure lists them.", "Wavevectors q are in the reciprocal axes of the conventional cell. After ≡ comes the shortest equivalent one.", "The values leave out spin–orbit coupling."], "caution": "The crystal's structure or ground state is in some doubt; see the notes after the results.", "structure": {"cell": {"a": 7.095, "b": 9.909, "c": 3.187}, "sites": [["Mg", "2a", 0, 0, 0], ["Pt", "2b", 0.5, 0, 0], ["Pt", "4f", 0.25, 0.25, 0.5], ["O", "4j", 0, 0.1482, 0.5], ["O", "8p", 0.2129, 0.3727, 0]], "relaxed_in": "r²SCAN", "starting_structure": "a calculated one from the Materials Project"}, "values": {"conductivity_W_per_m_K": 30, "conductivity_by_axis_W_per_m_K": {"a": 30, "b": 23, "c": 38}, "isotopically_pure_conductivity_W_per_m_K": 31, "conductivity_in_100_nm_grains_W_per_m_K": 14, "conductivity_by_axis_within_one_100_nm_grain_W_per_m_K": {"a": 13, "b": 11, "c": 20}, "frequency_below_which_heat_is_carried_in_100_nm_grains_cm-1": {"50%": 109, "90%": 248}, "percent_of_heat_by_the_lowest_three_branches_in_100_nm_grains": 60, "lattice_thermal_diffusivity_mm2_per_s": 11, "isochoric_heat_capacity_MJ_per_m3_K": 2.67, "heat_carriers": {"median_free_path_nm": 110, "median_speed_km_per_s": 3.0, "median_lifetime_ps": 36, "percent_of_heat_capacity_that_carries_half_the_heat": 1.4}, "frequency_below_which_heat_is_carried_cm-1": {"50%": 76, "90%": 177}, "percent_of_heat_by_frequency_cm-1": {"0 to 25": 9, "25 to 50": 21, "50 to 75": 19, "75 to 100": 17, "100 to 125": 13, "125 to 150": 8, "150 to 175": 3, "175 to 200": 2, "200 to 225": 2, "225 to 250": 1, "over 250": 5}, "percent_of_heat_by_branch": {"1": 22, "2": 31, "3": 25, "4": 5, "5": 3, "6": 2, "7 to 30": 12}, "modes_that_carry_the_most_heat": [{"branch": 1, "at": "q = (1/7, 0, 0)", "equivalent_wavevectors": 2, "frequency_cm-1": 18, "speed_km_per_s": 2.7, "lifetime_ps": 1000, "percent_of_heat": 3.4}, {"branch": 2, "at": "q = (0, 0, 1/13)", "equivalent_wavevectors": 2, "frequency_cm-1": 21, "speed_km_per_s": 2.6, "lifetime_ps": 750, "percent_of_heat": 3.0}, {"branch": 3, "at": "q = (0, 0, 1/13)", "equivalent_wavevectors": 2, "frequency_cm-1": 45, "speed_km_per_s": 5.4, "lifetime_ps": 160, "percent_of_heat": 2.7}, {"branch": 3, "at": "q = (1/7, 0, 1/13)", "equivalent_wavevectors": 4, "frequency_cm-1": 56, "speed_km_per_s": 5.2, "lifetime_ps": 100, "percent_of_heat": 2.5}, {"branch": 3, "at": "q = (0, 1/5, 0)", "equivalent_wavevectors": 2, "frequency_cm-1": 39, "speed_km_per_s": 5.8, "lifetime_ps": 130, "percent_of_heat": 2.0}, {"branch": 2, "at": "q = (1/7, 1/5, 0)", "equivalent_wavevectors": 4, "frequency_cm-1": 30, "speed_km_per_s": 3.1, "lifetime_ps": 250, "percent_of_heat": 1.9}, {"branch": 3, "at": "q = (1/7, 1/5, 1/13)", "equivalent_wavevectors": 8, "frequency_cm-1": 66, "speed_km_per_s": 5.2, "lifetime_ps": 42, "percent_of_heat": 1.7}, {"branch": 2, "at": "q = (0, 1/5, 1/13)", "equivalent_wavevectors": 4, "frequency_cm-1": 33, "speed_km_per_s": 3.3, "lifetime_ps": 160, "percent_of_heat": 1.6}], "heat_capacity_weighted_anharmonic_linewidth_percent_of_frequency": 0.96, "cubic_forces_at_classical_thermal_displacements_percent_of_harmonic": 12, "four_phonon_percent_of_heat_carrying_phonons_scattering": 7, "tunnelling_percent_of_conductivity": 1}, "ground_state": {"method": "r²SCAN", "program": "dft", "energy_above_hull_meV_per_atom": 0, "magnetic_order": "none"}, "notes_on_the_results": {"notes": ["The conductivity would be 10% higher without four-phonon scattering, and 1% lower in the relaxation-time approximation.", "Our own correction for the longest sound waves, which phono3py's mesh samples poorly, gives 12% of the conductivity.", "By the fitted force constants, the lowest optical mode at Γ is 130 cm⁻¹, moving the atoms mostly along c, with 92% of its kinetic energy on Pt (92% on Pt2); and the lowest mode of the waves that double the cell, at the zone-boundary point q = (1, 0, 0) ≡ (0, 1, 0), is 51 cm⁻¹, moving the atoms mostly along c, with 84% of its kinetic energy on Pt (84% on Pt2) and 16% on O (12% on O2).", "A separate calculation of its harmonic spectrum, by frozen waves, found no imaginary mode at its own wavevectors.", "The remaining notes are on the crystal's structure and ground state.", "In our tests on compounds of Rh, Ir, Pd, Pt or Au with oxygen or a halogen, so narrow a gap in r²SCAN was typically 45 to 65% narrower than HSE06's, which may itself be too wide."]}, "run_times": {"this_property": ["Drawing of randomly displaced supercells: 1 s on 4 vCPUs (AMD EPYC).", "r²SCAN single point, 94 runs: from 6 s (50 atoms, 10 k-points) to 26 s (50 atoms, 36 k-points) on 16 vCPUs (AMD EPYC), summing to 19 min.", "r²SCAN single point, 38 runs: from 15 s (30 atoms, 15 k-points) to 30 s (40 atoms, 15 k-points) on 4 vCPUs (AMD EPYC), summing to 13 min.", "r²SCAN DFPT permittivity and Born charges with their ground state (10 atoms, 336 k-points, 1,344-point k-mesh for the density and further k-points of its own for the field's response): 54 s on 16 vCPUs (AMD EPYC).", "phono3py and FourPhonon, phonon Boltzmann transport with three-phonon scattering and randomly sampled four-phonon processes, after a fit of force constants to given forces (10 atoms, 910 three-phonon q-points): 5.4 min on 16 vCPUs (AMD EPYC).", "Together these used 7.5 vCPU-hours."]}}